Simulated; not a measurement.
{"formula": "Sc6TcO12", "space_group": "R-3", "property": "magnetic ground state among collinear orders", "method": {"name": "r²SCAN", "program": "dft", "known_error": "On insulators without a U in our tests, it told rightly whether a magnet has a net moment or is an antiferromagnet in 124 of 135, missed measured ordered moments by 0.4 μB on average, and gave an order to 9 of 22 that really have none. Its competing phases and elements may have used any of our builds. Put on one zero, their energies agreed within 0.13 meV per atom in nine of ten, but about one magnetic run in fifty ended in another state."}, "notes": ["The moments are spins alone, and a site's is that within a sphere whose radius is about 0.4 of its atom's shortest bond. That holds only a third to three quarters of a 4d or 5d ion's spin."], "caution": "Some of these results are doubtful; see the notes after them.", "structure": {"cell": {"a": 9.225, "c": 8.712}, "sites": [["Sc", "18f", 0.0338, 0.2499, 0.6401], ["Tc", "3a", 0, 0, 0], ["O", "18f", 0.0253, 0.1859, 0.8813], ["O", "18f", 0.0249, 0.2173, 0.3949]], "relaxed_in": "r²SCAN", "starting_structure": "a calculated one from the Alexandria database"}, "values": {"magnetic_order": "antiferromagnetic", "kind_of_order_is_decided_in_this_method": false, "net_moment_μB_per_formula_unit": 0.0, "site_moments_μB": {"Tc": [0.55, -0.55]}, "list_of_orders": [{"order": "the ground state's order (spins opposed in all of the Tc–Tc pairs at 6.07 Å)", "energy_meV_per_magnetic_atom": -0.6}, {"order": "spins opposed in 1/3 of the Tc–Tc pairs at 6.07 Å", "energy_meV_per_magnetic_atom": -0.2}, {"order": "parallel spins", "energy_meV_per_magnetic_atom": 0}, {"order": "spins opposed in 2/3 of the Tc–Tc pairs at 6.07 Å", "energy_meV_per_magnetic_atom": 0.3}]}, "ground_state": {"method": "r²SCAN", "program": "dft", "energy_above_hull_meV_per_atom": 14}, "notes_on_the_results": {"notes": ["By their coarse meshes of k-points, the list's energies can be several meV off.", "The lowest orders that were compared lie within 1 meV per magnetic atom of each other, so in this method the crystal would order only below about 10 K, if at all, unless other pairs of spins couple more strongly.", "The magnetic order is undecided, since the lowest states are too close to rank with confidence. One of them has a net moment of 1.0 μB per formula unit, and the values are for another. Spins are opposed in all of the Tc–Tc pairs at 6.07 Å and in none at 7.88 Å. The spins form alternating (001) layers, 2.9 Å apart. With its spins parallel, the net moment is 1.00 μB per formula unit, which counts the spin outside the spheres too.", "This is the lowest state found from five collinear starts. The list's distances and energies, per Tc, are from rougher runs with fewer k-points, on the structure relaxed from parallel spins. With the full k-points, and relaxed only where that promised a gain, this state lies 0.6 meV per Tc below parallel spins. Relaxing this order promised next to no gain, so its structure is the one to which the parallel start relaxed. The gap depends on the order: in r²SCAN and on the same k-points, another state, with a net moment of 1.0 μB per formula unit, has a gap that is 0.17 eV narrower. The list leaves out the state without moments, which lies at +346.", "Without a U, the gap in r²SCAN of a compound with moments on an open d shell can be several times too narrow."]}}